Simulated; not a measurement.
{"material": "amorphous Al₇₇P₂₃ oxide", "family": "silicate glasses and oxynitrides", "design": {"base": "Al", "second": "P", "second_percent": 23, "third": null, "third_percent": 0, "fourth": null, "fourth_percent": 0, "nitrogen": 0}, "nominal_atomic_percent": {"Al": 28.21, "O": 63.37, "P": 8.42}, "method": "One cell of this glass, which learned potentials quenched from the melt and DFT then relaxed. One cell's values scatter about the glass's. Springs kept the hot anions from pairing. So fast a quench leaves more disorder than a real glass has, and the composition may really crystallise or unmix. VASP then calculated the cells in r²SCAN+rVV10 at one k-point, without spin. A cell counts as relaxed if no force is over 0.15 eV/Å. A learned potential proposes how the ions follow a strain or a field, and directions in which it slides are pinned. That can leave one cell's modulus a fifth too high. The moduli are Voigt's averages, an upper bound. Neighbours are counted within 1.32 times the cation's usual distance to its three nearest anions, and their means are over the cations. The mean bond length averages each kind of bond's median. The formation energy is from the elements' crystals and molecules, whose runs had their own cutoff and k-meshes, with no correction. The electrons' responses are plain r²SCAN's. The spectrum is of independent electrons on a finer mesh, with the empty bands raised by HSE06's shift. Tauc's line is fitted where α is 30,000 to 200,000 per cm, and no gap is given where it ends well below the cells' lowest transitions. The index is at 633 nm, from ε∞ in a finite field, with that spectrum's dispersion.", "check_against_measurements": {"summary": "Against measurements on dense films and bulk glasses of oxides and oxynitrides, this method's mean error, and its root-mean-square error in a change, were: density 1% low and 5% (45 cases); Young's modulus 18% low and 21% (29 cases); index 1% high and 3% (34 cases); dielectric constant κ 3% low and 37% (76 cases); Tauc gap 13% low and 23% (31 cases, and 1 with no value). Over amorphous materials of all sorts, they were 1% high and 2% for 50 bond lengths, and 1% high and 13% for 53 coordination numbers. No formation energy or thermal conductivity was compared.", "properties": {"density": {"bar": "met", "least_change_taken_as_resolved": "12%"}, "Young's modulus": {"bar": "missed, with an error in a change of 21% (23% among films), against a bar of 11% and 64% for predicting no change", "least_change_taken_as_resolved": "26%"}, "refractive index": {"bar": "missed, with an error in a change of 4.1% among films, against a bar of 3.5% and 19% for predicting no change", "least_change_taken_as_resolved": "7%"}, "dielectric constant κ": {"bar": "missed, with an error in a change of 37% (45% among films), against a bar of 15% and 90% for predicting no change", "least_change_taken_as_resolved": "57%"}, "Tauc gap": {"bar": "missed, with an error in a change of 23%, against a bar of 9% and 39% for predicting no change", "least_change_taken_as_resolved": "26%"}, "mean bond length": {"bar": "missed, with an error in a change of 2.7% among films, against a bar of 2% and 22% for predicting no change", "least_change_taken_as_resolved": "4%"}, "mean coordination number": {"bar": "missed, with an error in a change of 13% (15% among films), against a bar of 10% and 69% for predicting no change", "least_change_taken_as_resolved": "17%"}}}, "atoms_in_the_cell": {"Al": 29, "O": 66, "P": 9}, "density_g_per_cm3": 3.064, "youngs_modulus_gpa": 108.793, "mean_coordination": 4.395, "mean_bond_length_angstrom": 1.75, "formation_energy_ev_per_atom": -3.007, "static_dielectric_constant": 7.59, "refractive_index": 1.632, "tauc_gap_ev": 6.416, "bulk_modulus_gpa": 83.055, "shear_modulus_gpa": 42.442, "electronic_dielectric_constant": 2.629, "hse06_gap_between_levels_at_gamma_ev": 6.035, "failures": [], "structure_from_the_learned_potential": {"cubic_cell_side_angstrom": 10.447, "positions_angstrom": {"Al": [[7.802, 10.436, 9.594], [3.253, 2.147, 0.808], [2.898, 7.034, 7.561], [0.259, 0.712, 5.317], [9.575, 9.049, 0.864], [8.451, 6.663, 1.913], [3.966, 1.794, 5.719], [8.817, 3.024, 0.076], [1.661, 3.459, 4.457], [9.65, 3.503, 6.038], [0.539, 5.894, 4.091], [10.445, 0.586, 8.91], [10.094, 6.668, 6.655], [3.477, 9.301, 1.583], [0.258, 8.256, 8.738], [3.571, 5.212, 10.389], [8.892, 9.811, 6.832], [5.209, 6.89, 2.48], [2.897, 2.493, 8.2], [3.129, 9.198, 5.043], [2.206, 10.025, 7.207], [3.597, 6.212, 4.71], [5.353, 6.932, 9.746], [9.357, 8.421, 4.257], [4.241, 3.762, 2.967], [5.79, 10.295, 6.679], [6.73, 9.254, 2.139], [4.736, 4.691, 7.354], [5.53, 2.889, 9.682]], "O": [[6.783, 6.358, 8.935], [9.292, 9.983, 5.083], [2.572, 7.878, 1.271], [8.923, 3.027, 1.835], [0.438, 1.026, 3.492], [5.899, 1.696, 6.106], [1.142, 6.925, 7.789], [2.113, 4.085, 8.796], [0.428, 4.021, 3.218], [2.773, 1.213, 7.03], [1.62, 10.05, 5.485], [3.133, 8.58, 6.791], [7.432, 10.287, 7.729], [4.488, 1.36, 1.785], [1.703, 1.804, 1.477], [3.291, 2.762, 4.214], [3.85, 3.26, 6.882], [0.377, 7.742, 0.164], [3.713, 10.032, 10.413], [9.295, 8.179, 2.469], [1.904, 5.726, 0.305], [4.817, 4.452, 9.169], [0.298, 10.287, 1.284], [1.338, 9.708, 8.672], [3.149, 7.768, 4.123], [2.414, 10.191, 2.67], [3.886, 2.124, 9.625], [7.853, 9.487, 0.745], [7.871, 4.258, 9.671], [9.11, 5.948, 8.19], [6.407, 2.684, 0.757], [0.777, 6.513, 2.37], [4.381, 5.439, 3.31], [6.478, 2.414, 8.339], [5.809, 2.947, 3.113], [6.277, 4.199, 6.596], [10.424, 3.804, 10.255], [6.795, 0.7, 2.358], [8.856, 5.298, 2.929], [6.07, 0.508, 10.005], [8.647, 6.393, 0.186], [6.23, 8.644, 6.211], [9.502, 9.521, 9.479], [6.988, 9.205, 3.915], [3.756, 6.664, 9.031], [1.186, 1.964, 9.063], [10.278, 3.634, 7.764], [4.669, 10.258, 8.09], [3.912, 5.99, 6.481], [4.827, 6.214, 0.816], [8.077, 7.393, 5.061], [8.217, 2.607, 6.618], [4.374, 0.039, 5.332], [6.88, 7.287, 2.061], [2.098, 5.18, 4.638], [9.584, 8.275, 7.291], [4.988, 8.753, 2.152], [10.123, 0.609, 7.152], [0.189, 7.415, 4.923], [5.648, 7.086, 4.369], [0.649, 2.51, 5.529], [8.807, 3.205, 4.331], [8.941, 1.443, 9.744], [5.656, 8.621, 9.697], [10.079, 5.175, 5.638], [3.611, 3.812, 1.262]], "P": [[6.693, 8.052, 4.887], [1.42, 6.928, 1.069], [4.983, 9.978, 9.554], [5.943, 1.87, 2.023], [0.692, 3.491, 8.967], [8.136, 5.744, 9.32], [1.185, 0.591, 2.267], [6.762, 2.774, 6.893], [9.312, 3.816, 3.065]]}}, "structure_relaxed_by_dft": {"cubic_cell_side_angstrom": 10.469, "positions_angstrom": {"Al": [[7.82, 10.451, 9.616], [3.251, 2.156, 0.806], [2.905, 7.055, 7.571], [0.258, 0.709, 5.323], [9.596, 9.065, 0.869], [8.47, 6.67, 1.921], [3.972, 1.805, 5.744], [8.834, 3.024, 0.085], [1.671, 3.479, 4.49], [9.672, 3.506, 6.054], [0.551, 5.911, 4.098], [10.461, 0.587, 8.925], [10.122, 6.677, 6.68], [3.487, 9.32, 1.579], [0.254, 8.274, 8.759], [3.574, 5.217, 10.41], [8.909, 9.826, 6.845], [5.225, 6.901, 2.472], [2.904, 2.494, 8.224], [3.136, 9.229, 5.056], [2.208, 10.052, 7.225], [3.618, 6.242, 4.712], [5.365, 6.939, 9.759], [9.368, 8.429, 4.262], [4.244, 3.774, 2.971], [5.802, 10.326, 6.69], [6.74, 9.279, 2.134], [4.728, 4.709, 7.376], [5.541, 2.892, 9.704]], "O": [[6.81, 6.361, 8.978], [9.314, 9.992, 5.095], [2.563, 7.91, 1.264], [8.956, 3.054, 1.843], [0.446, 1.017, 3.498], [5.914, 1.708, 6.131], [1.149, 6.951, 7.806], [2.116, 4.079, 8.835], [0.438, 4.032, 3.242], [2.78, 1.215, 7.056], [1.628, 10.078, 5.501], [3.137, 8.605, 6.809], [7.452, 10.306, 7.746], [4.492, 1.368, 1.776], [1.704, 1.796, 1.475], [3.299, 2.778, 4.23], [3.849, 3.272, 6.903], [0.372, 7.752, 0.166], [3.736, 10.043, 10.429], [9.314, 8.189, 2.474], [1.914, 5.75, 0.309], [4.822, 4.454, 9.192], [0.297, 10.297, 1.3], [1.33, 9.733, 8.687], [3.145, 7.799, 4.136], [2.424, 10.215, 2.662], [3.898, 2.124, 9.65], [7.87, 9.494, 0.745], [7.9, 4.26, 9.69], [9.137, 5.963, 8.225], [6.425, 2.68, 0.754], [0.793, 6.531, 2.375], [4.393, 5.456, 3.309], [6.492, 2.42, 8.365], [5.813, 2.951, 3.105], [6.273, 4.213, 6.63], [10.445, 3.801, 10.27], [6.795, 0.699, 2.35], [8.901, 5.316, 2.939], [6.091, 0.493, 10.026], [8.672, 6.381, 0.2], [6.24, 8.679, 6.203], [9.523, 9.543, 9.503], [6.998, 9.225, 3.905], [3.77, 6.666, 9.034], [1.181, 1.96, 9.077], [10.318, 3.639, 7.776], [4.691, 10.286, 8.106], [3.912, 6.005, 6.487], [4.829, 6.231, 0.812], [8.074, 7.412, 5.053], [8.224, 2.644, 6.641], [4.379, 0.05, 5.351], [6.899, 7.291, 2.071], [2.114, 5.203, 4.644], [9.599, 8.289, 7.31], [5.002, 8.766, 2.136], [10.138, 0.607, 7.163], [0.172, 7.425, 4.936], [5.643, 7.116, 4.373], [0.646, 2.51, 5.534], [8.832, 3.224, 4.342], [8.958, 1.442, 9.771], [5.66, 8.627, 9.69], [10.112, 5.184, 5.66], [3.614, 3.822, 1.261]], "P": [[6.697, 8.079, 4.881], [1.423, 6.949, 1.07], [5.003, 9.992, 9.565], [5.947, 1.872, 2.019], [0.691, 3.486, 8.987], [8.164, 5.747, 9.352], [1.187, 0.586, 2.269], [6.771, 2.79, 6.922], [9.345, 3.832, 3.079]]}}, "run_times": ["melt and quench on the learned potential PET-MAD-S 1.6 (with VASP's single points, to correct its pressure), 6 runs (98 to 104 atoms): 4,695 to 9,529 s each on 4 vCPUs (AMD EPYC, Intel Xeon).", "r²SCAN+rVV10 relaxation in VASP, 6 runs (98 to 104 atoms): 213 to 396 s each on 16 vCPUs (AMD EPYC, Intel Xeon).", "r²SCAN response to a field in VASP, 4 runs (98 to 104 atoms): 387 to 1,042 s each on 16 vCPUs (AMD EPYC, Intel Xeon).", "r²SCAN+rVV10 force constants in VASP, 4 runs (98 to 104 atoms): 356 to 687 s each on 16 vCPUs (AMD EPYC, Intel Xeon).", "r²SCAN+rVV10 elastic constants in VASP, 6 runs (98 to 104 atoms): 624 to 1,687 s each on 16 vCPUs (AMD EPYC).", "HSE06 levels in VASP, 4 runs (98 to 104 atoms): 80 to 176 s each on 16 vCPUs (AMD EPYC, Intel Xeon).", "r²SCAN optical spectrum in VASP, 4 runs (98 to 104 atoms): 357 to 728 s each on 16 vCPUs (AMD EPYC, Intel Xeon)."]}